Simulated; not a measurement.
{"formula": "SrCrF4", "space_group": "C2/c", "property": "Bader charges", "method": {"name": "r²SCAN+U (U = 1 eV on Cr), with Bader's analysis of the density", "program": "our DFT code", "known_error": "In our tests on over 100 crystals, our DFT code's and VASP's mean charges of an element differed by 0.01 e in the median, and by about 0.3 e at most, in perchlorates, where our DFT code's match a calculation with all the electrons."}, "notes": ["A Bader charge is not an oxidation state: in a salt it's usually smaller, and in an alloy it also counts how the atoms share the space.", "Our own script averages the atoms' charges, and gives any maximum of the density on a bond between two like atoms of a non-metal or metalloid to those atoms.", "The remaining notes are on the crystal's structure and ground state.", "In our tests on five chlorides and bromides, the gap in r²SCAN with a U was up to 1.5 eV too narrow. We have tested no fluoride, whose gap may be several eV too narrow.", "r²SCAN+U can choose the wrong magnetic order, or give one to a crystal that really has none."], "caution": "The crystal's structure or ground state is in some doubt; see the notes after the results.", "values": {"mean_charges_e": {"Sr": 1.73, "Cr": 1.58, "F": -0.83}, "mean_basin_volumes_Å3": {"Sr": 16.2, "Cr": 11.9, "F": 15.0}}, "structure": {"cell": {"a": 7.171, "b": 11.205, "c": 5.627, "beta": 128.79}, "sites": [["Sr", "4e", 0, 0.1271, 0.25], ["Cr", "4e", 0, 0.6159, 0.25], ["F", "8f", 0.1674, 0.265, 0.6842], ["F", "8f", 0.2293, 0.4989, 0.2903]], "relaxed_in": "r²SCAN+U (U = 1 eV on Cr)", "starting_structure": "a calculated one from the Alexandria database"}, "ground_state": {"method": "r²SCAN+U", "program": "our DFT code", "energy_above_hull_meV_per_atom": 37, "magnetic_order": "ferromagnetic"}, "notes_on_the_results": {"notes": ["The remaining notes are on the crystal's structure and ground state.", "The crystal lies 37 meV per atom above another structure of this formula, a measured one (COD 1534091) in space group I4/mcm.", "The lowest calculated mixture of competing phases rests on the fitted energy of Cr, with which that metal's compounds are usually off by 0.1 eV for each of its atoms, and seldom by over 0.3. Alloys and other metal-rich compounds of Cr are left out in r²SCAN+U, and one of them might lower the mixture."]}, "run_times": {"this_property": ["Our DFT code, r²SCAN+U single point with Bader charges (12 atoms, 256 k-points, spin-polarised): 30 s on 16 vCPUs (Intel Xeon)."]}}